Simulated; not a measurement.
{"series": "Exchange of hydroxide, oxide or water for C₅H₈O₂, to give Ta(V) with n × acetylacetonate, at a net charge of 0", "what_changes": "the number of ligands, n", "about": "These values are gathered from the members' own records, and the series may have further members that aren't given here. A pair of members is compared in the methods that have both. The methods disagree on it if two put it in opposite orders, each by more than any stated margin, and it's otherwise too close to tell if one is within that margin. Signs are counted likewise. A percentage is null where the mean size is within the margin. Agreement between methods doesn't show that they're right.", "quantities": [{"quantity": "log₁₀ K of exchange, with 12 outer waters", "methods_and_checks": ["Single points in def2-TZVPD and SMD water, with any CCSD(T) in a local approximation (DLPNO) and near its basis limit, on B3LYP-D4's structures and vibrations of the lowest forms that a learned potential proposed, at 25 °C. Any CCSD(T) has ωB97M-V's outer waters. All methods share their arrangements, which scatter by about 6 kJ/mol a solute, so small differences between members may be chance. We found too few measured constants of this sort to check it. As a rough guide, this is the check of our binding constants. Against 553 binding constants that were measured, or follow from measured constants, ωB97M-V's values with 12 outer waters were 2.5 powers of ten off on average (50% of their mean size), with a mean error of +1.8.", {"for": ["n = 1"], "about": "The local approximation can err more for a metal's oxo ions than for other species. On seven such reactions it was within 0.04 eV of canonical CCSD(T) for four, and off by 1.0, 2.2 and 2.3 powers of ten for the rest, the last being for HMnO₄'s pKa with no outer waters, which it puts at −2.0 against the canonical −4.3 (about 50% off)."}], "members": [{"member": "n = 1", "note": "[TaO(OH)₃(H₂O)₂] + C₅H₈O₂ ⇌ [Ta(C₅H₇O₂)(OH)₄] + 2 H₂O.", "ωB97M-V": 4.2, "PBE0-D3(BJ)": 6.9, "r²SCAN-D4": 7.3}, {"member": "n = 2", "note": "[Ta(C₅H₇O₂)(OH)₄] + C₅H₈O₂ ⇌ [TaO(C₅H₇O₂)₂(OH)] + 2 H₂O.", "ωB97M-V": 1.0, "PBE0-D3(BJ)": 3.7, "r²SCAN-D4": 3.6}]}, {"quantity": "log₁₀ K of exchange, with no outer waters", "methods_and_checks": ["Single points in def2-TZVPD and SMD water, with any CCSD(T) in a local approximation (DLPNO) and near its basis limit, on B3LYP-D4's structures and vibrations of the lowest forms that a learned potential proposed, at 25 °C. Each species' form was chosen by ωB97M-V, allowing for outer waters, and so needn't be its lowest without them, or in another method. We found too few measured constants of this sort to check it. As a rough guide, this is the check of our binding constants. Against 553 binding constants that were measured, or follow from measured constants, ωB97M-V's values with no outer waters were 9.3 powers of ten off on average (185% of their mean size), with a mean error of +9.3.", {"for": ["n = 1"], "about": "The local approximation can err more for a metal's oxo ions than for other species. On seven such reactions it was within 0.04 eV of canonical CCSD(T) for four, and off by 1.0, 2.2 and 2.3 powers of ten for the rest, the last being for HMnO₄'s pKa with no outer waters, which it puts at −2.0 against the canonical −4.3 (about 50% off)."}], "members": [{"member": "n = 1", "note": "[TaO(OH)₃(H₂O)₂] + C₅H₈O₂ ⇌ [Ta(C₅H₇O₂)(OH)₄] + 2 H₂O.", "ωB97M-V": 7.8, "PBE0-D3(BJ)": 9.7, "r²SCAN-D4": 10.5, "LC-ωPBE-D3(BJ)": 7.5}, {"member": "n = 2", "note": "[Ta(C₅H₇O₂)(OH)₄] + C₅H₈O₂ ⇌ [TaO(C₅H₇O₂)₂(OH)] + 2 H₂O.", "ωB97M-V": 1.3, "PBE0-D3(BJ)": 2.9, "r²SCAN-D4": 2.9, "LC-ωPBE-D3(BJ)": 0.0}]}, {"quantity": "the product's shortest bond from the centre to that ligand, in Å", "methods_and_checks": ["B3LYP-D4 in C-PCM water, with no outer waters. Each species' form was chosen by ωB97M-V, allowing for outer waters, and so needn't be its lowest without them, or in another method."], "members": [{"member": "n = 1", "note": "In [Ta(C₅H₇O₂)(OH)₄].", "B3LYP-D4": 2.098}, {"member": "n = 2", "note": "In [TaO(C₅H₇O₂)₂(OH)].", "B3LYP-D4": 2.034}]}]}